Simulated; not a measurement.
{"formula": "Ca4PbPo5", "space_group": "I4/mmm", "property": "spin–orbit splittings at the band edges", "method": {"name": "r²SCAN with spin–orbit coupling", "program": "dft", "known_error": "In our tests on 11 semiconductors with no atom heavier than tellurium, r²SCAN's split-off energies were typically 5% under the measured ones (in Carrier and Wei, arXiv:cond-mat/0403409), while its gaps are usually too narrow, and its spin splittings have had only one test against measurement (Sakano et al., arXiv:1205.3005)."}, "notes": ["The bands, and so the gap, were made self-consistent with spin–orbit coupling, with no atom moved.", "The crystal has an inversion, which with time reversal keeps every level twofold, so no band's spins are split.", "Coordinates of k are in the reciprocal axes of the conventional cell.", "The remaining notes are on the crystal's structure and ground state.", "Nearly all the compounds of Po from which the hull is built are copies of like elements' compounds, so a missing competing phase is likelier than usual.", "The ground state's two gaps alone don't show whether spin–orbit coupling has inverted the bands.", "Without spin–orbit coupling, the gap in r²SCAN+rVV10 of a compound of Pb, Bi or Po can be far wider than the real one, as it is in PbTe and Bi₂Te₃.", "With spin–orbit coupling a gap in r²SCAN+rVV10 is usually too narrow, unless the bands are inverted, so it needn't be nearer the real one than the gap without."], "caution": "Some of these results are doubtful; see the notes after them.", "structure": {"cell": {"a": 4.617, "c": 32.703}, "sites": [["Ca", "4e", 0, 0, 0.2008], ["Ca", "4e", 0, 0, 0.3996], ["Pb", "2a", 0, 0, 0], ["Po", "2b", 0, 0, 0.5], ["Po", "4e", 0, 0, 0.1011], ["Po", "4e", 0, 0, 0.2999]], "relaxed_in": "r²SCAN+rVV10", "starting_structure": "a guess, made by putting other elements into another crystal's structure, with its cell estimated from like compounds, by learned potentials and a fit to DFT's volumes"}, "values": {"r²SCAN_gap_without_the_coupling_eV": 1.2, "r²SCAN_gap_with_the_coupling_eV": 0.18, "valence_top_at": "Γ", "conduction_bottom_at": "zone-boundary point k = (0.5, 0, 0.5)", "valence_spin_splitting_meV": 0, "valence_spin_splitting_coefficient_α_eV_Å": 0, "conduction_spin_splitting_meV": 0, "conduction_spin_splitting_coefficient_α_eV_Å": 0}, "ground_state": {"method": "r²SCAN+rVV10", "program": "dft", "energy_above_hull_meV_per_atom": 8, "magnetic_order": "none"}, "notes_on_the_results": {"notes": ["In so narrow a gap the coupling may have inverted the bands, which this calculation doesn't check.", "Without the coupling, the conduction edge at the zone-boundary point k = (0.5, 0, 0.5) has three levels within 1.21 eV. With it, the second pair of levels there lies 1.24 eV higher than the first, and the third 1.78 eV higher. The closest fit to one threefold level has a split-off energy of 1.24 eV. That doesn't count as a value, since levels so far apart may be unrelated, and fit by chance.", "Without the coupling, the valence edge isn't a threefold level that lies clear of the other bands, so it gets no split-off energy."]}, "run_times": {"this_property": ["r²SCAN single point, 2 runs (10 atoms): 4 s (25 k-points) and 12 s (128 k-points) on 4 vCPUs (AMD EPYC).", "r²SCAN single point with band energies, 2 runs (10 atoms, 25 k-points): 11 s (bands at 34 k-points) and 17 s (bands at 50 k-points) on 4 vCPUs (AMD EPYC).", "r²SCAN+SOC single point with band energies (10 atoms, 25 k-points, with a search for the band edges over many further k-points): 2.9 min on 16 vCPUs (AMD EPYC).", "Together these used 50 vCPU-minutes."]}}